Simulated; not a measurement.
{"formula": "Ca2MnSbO6", "space_group": "P2_1/m", "property": "magnetic ground state among collinear orders", "method": {"name": "r²SCAN+U (U = 1.7 eV on Mn)", "program": "dft", "known_error": "On oxides and halides with a U in our tests, it told rightly whether a magnet has a net moment or is an antiferromagnet in 158 of 184, missed measured ordered moments by 0.3 μB on average, and gave an order to 10 of 11 that really have none."}, "notes": ["The moments are spins alone, and a site's is that within a sphere whose radius is about 0.4 of its atom's shortest bond.", "The values with spin–orbit coupling rest on a further run, with no atom moved and the spins started along c. All the others leave it out.", "A real form can lie above another if it is made at high pressure or temperature. DFT can also misrank two forms, as r²SCAN puts rutile above anatase, and hcp Co above bcc.", "In our tests on oxides, the gap in r²SCAN with a U missed measured ones by 0.5 eV on average, and was about as often too wide as too narrow."], "caution": "Some of these results are doubtful; see the notes after them.", "structure": {"cell": {"a": 5.525, "b": 7.615, "c": 5.613, "beta": 93.94}, "sites": [["Ca", "2e", 0.0206, 0.25, 0.56], ["Ca", "2e", 0.5078, 0.25, 0.0389], ["Mn", "2a", 0, 0, 0], ["Sb", "2d", 0.5, 0, 0.5], ["O", "2e", 0.6018, 0.25, 0.4626], ["O", "2e", 0.9193, 0.25, 0.9653], ["O", "4f", 0.198, 0.0474, 0.2965], ["O", "4f", 0.3199, 0.0497, 0.7787]], "relaxed_in": "r²SCAN+U (U = 1.7 eV on Mn)", "starting_structure": "a calculated one from the Materials Project"}, "values": {"magnetic_order": "antiferromagnetic", "kind_of_order_is_decided_in_this_method": true, "net_moment_μB_per_formula_unit": 0.0, "site_moments_μB": {"Mn": [3.4, -3.4]}, "with_spin_orbit": {"sizes_of_spin_moments_μB": {"Mn": 3.4}}, "without_it_on_the_same_k_points": {"sizes_of_spin_moments_μB": {"Mn": 3.4}}, "list_of_orders": [{"order": "the ground state's order (spins opposed in none of the Mn–Mn pairs at 3.81 Å, all at 5.52 Å and none at 5.61 Å)", "energy_meV_per_magnetic_atom": -1.7}, {"order": "spins opposed in none of the Mn–Mn pairs at 3.81 Å, all at 5.52 Å and all at 5.61 Å", "energy_meV_per_magnetic_atom": -0.4}, {"order": "parallel spins", "energy_meV_per_magnetic_atom": 0}, {"order": "spins opposed in none of the Mn–Mn pairs at 3.81 Å, none at 5.52 Å and all at 5.61 Å", "energy_meV_per_magnetic_atom": 1.5}, {"order": "spins opposed in all of the Mn–Mn pairs at 3.81 Å, all at 5.52 Å and none at 5.61 Å", "energy_meV_per_magnetic_atom": 3.5}]}, "ground_state": {"method": "r²SCAN+U", "program": "dft", "energy_above_hull_meV_per_atom": 14}, "notes_on_the_results": {"notes": ["By their coarse meshes of k-points, the list's energies can be several meV off.", "Another structure of this formula, one from the Materials Project in space group P-1, lies 13 meV per atom below the crystal.", "Spins are parallel out to 3.81 Å, and opposed in all of the Mn–Mn pairs at 5.52 Å and in none at 5.61 Å. The spins form alternating (100) layers, 5.5 Å apart. The pairs that O bridges at over 140° are Mn–O–Mn at 3.81 Å (152°), all parallel.", "This is the lowest state found from 12 collinear starts. The list's distances and energies, per Mn, are from rougher runs with fewer k-points, on the structure relaxed from parallel spins. With the full k-points, and relaxed only where that promised a gain, this state lies 1.7 meV per Mn below parallel spins. The list leaves out further states, from +2.7 up.", "The electrons with a U may settle in several states, and this is the lowest that a search found in this cell."]}}